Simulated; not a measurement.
{"formula": "FeNi3", "space_group": "I4/mmm", "property": "barrier to an atom's migration", "of": {"atom": "Ni", "mechanism": "interstitial", "path": "the easiest"}, "method": {"name": "r²SCAN in a supercell, on paths from nudged elastic bands in the learned potential PET-OMat", "program": "The DFT code, with UPET 0.3.1 and ASE 3.30 for the paths", "known_error": ""}, "notes": ["The barrier is the least energy, above the lowest form of one isolated interstitial, at which the hops that were found join into an endless path. The energy to make the interstitial, its binding to other defects, and zero-point motion are left out.", "The supercell has 64 atoms and repeats every 9.9 Å, with the crystal's lattice held. The interstitial is neutral, since the crystal is a metal.", "Each energy has its own size correction, for the strain between the defect and its periodic copies, which the potential finds in a cell of 256 atoms.", "For such a defect a potential can be much farther from DFT than for a simple ion in a salt. PET-OMat takes no spins as input, and learned mostly from parallel ones.", "An element's sites are numbered in the order in which the structure lists them.", "The search follows a limited number of forms and hops, and can miss a lower path.", "Fixed settings of the search for hops, unless a run says otherwise: BFGS relaxes the defect's forms to 0.015 eV/Å or for 150 steps, whichever comes first. Each hop is first relaxed halfway along, in up to 5 of the roomiest ways past the atoms in between. Only hops that may bear on a barrier, and a few more, get a band, by one of those ways. Another way gets one only if its middle lies below that band's top, so a lower way can be missed. A band starts with 5 to 9 images between its ends, and has springs of 1 eV/Å² and the improved tangent. FIRE moves it to 0.3 eV/Å or for 25 steps, and then, with its top image climbing and looser limits for the others, to 0.04 eV/Å or for 80 steps. A band that passes a resting place is split there. A top image that hasn't settled is then moved on its own, by BFGS. A hop is given up if its ends relax to other places, if over 0.12 eV/Å is left on its top image, or if an atom jumps over 2.2 Å between images. In a larger cell BFGS relaxes each form and saddle to 0.01 eV/Å or for 110 steps, with a saddle kept from moving along its unstable mode, or along its band if none is found. It counts as lost there if its fastest atom's distance to one of its 4 nearest neighbours changes by over 0.3 Å. Any band still running 120 minutes into the search is stopped, and so is any relaxation at 180 minutes.", "Fixed settings of the denser bands in PET-OMat: up to 12 hops that still have no saddle, and may decide the easiest path or the barrier that was asked for, get such bands from two starts, and keep the lower. Those have 7 to 35 images between their ends, whatever number the run has set, and springs of 5 eV/Å². FIRE moves them whole for up to 250 steps, and only then do their top images climb, by BFGS. They are given up 220 minutes into the search, and in this potential the search's other two limits on time are 180 minutes longer than usual.", "Fixed settings of DFT's correction of a hop: it takes up to 10 quasi-Newton steps, which start from the potential's force constants and move no atom over 0.2 Å. They end once the next is predicted to change the energy by under 0.02 eV, or 0.06 after the last that is allowed, and that change is added. A saddle whose first forces reach 0.15 eV/Å (rms) is also tested by a step off it, if any step is left.", "The remaining notes are on the crystal's structure and ground state.", "r²SCAN puts the magnetic metals Cr, Fe and Co too low in energy beside many of their compounds, so one that has been made can seem unstable, most of all where that element is among its competing phases.", "r²SCAN can give a metal moments that are too large, or that the real one lacks, and can choose the wrong order."], "structure": {"cell": {"a": 3.514, "c": 7.02}, "sites": [["Fe", "2a", 0, 0, 0], ["Ni", "2b", 0, 0, 0.5], ["Ni", "4d", 0, 0.5, 0.25]], "relaxed_in": "r²SCAN", "starting_structure": "a calculated one from the Materials Project"}, "values": {"barrier_eV": 0.3, "path_crosses_the_crystal": "in all three directions", "hops_calculated_in_DFT": [{"between": "form A and form C", "atoms_move_by_Å": [1.06, 1.0, 1.0], "saddle_above_the_lowest_form_eV": 0.3}, {"between": "form B and form D", "atoms_move_by_Å": [1.09, 1.0], "saddle_above_the_lowest_form_eV": 0.45}], "energy_above_the_lowest_form_eV": {"form A": 0.0, "form C": 0.13, "form B": 0.14, "form D": 0.25}, "neighbours_of_the_atom_that_moves_farthest": {"at_the_limiting_saddle": "4 Ni at 2.04 to 2.28 Å and 2 Fe at 2.12 Å", "nearest_other_atom_there": "Ni at 2.58 Å"}, "size_correction_in_the_barrier_eV": 0.03, "by_the_learned_potential_alone": {"barrier_eV": 0.25, "energies_along_the_limiting_hop_without_size_correction_eV": [0.0, 0.07, 0.18, 0.21, 0.15, 0.05, 0.01], "limiting_hop_bows_by_Å": 0.0}}, "ground_state": {"method": "r²SCAN", "program": "dft", "energy_above_hull_meV_per_atom": 32, "magnetic_order": "ferromagnetic"}, "notes_on_the_results": {"notes": ["The potential's own figures, the hops' lengths, the neighbours at the saddle and the size corrections come from structures that the learned potential PET-OMat relaxed and DFT didn't. The potential was trained on PBE.", "As the potential relaxes it, without DFT, the interstitial can rest in several forms. Form A is a pair of Ni atoms 2.01 Å apart, in place of one on a site of Ni2. Form B, which is 0.01 eV lower, is a pair of Ni atoms 2.01 Å apart, in place of one on a site of Ni2. Form C, which is 0.03 eV higher, is a pair of Ni atoms 2.01 Å apart, in place of one on a site of Ni1. Form D, which is 0.06 eV higher, is at (0.00, 0.00, 0.13), with 1 Fe at 2.00 Å and 4 Ni at 2.16 Å (1 atom of Fe has moved 1.1 Å).", "For the lowest interstitial, the limiting saddle, the other forms and the other saddle, DFT's energy is that of a structure which the potential relaxed and DFT didn't, since DFT's forces on it were already small.", "The supercell's net moment is 80.4 μB with the interstitial at rest, and 80.3 at the saddle, where the moving Ni has 0.8. Each was started from one pattern of spins, and other states of the spins or orbitals, which weren't searched, could shift the barrier.", "On the potential's interstitial and saddle, r²SCAN found forces of 0.08 eV/Å (rms), for which the change from relaxing, under 0.02 eV, was only estimated.", "Of 17 candidate hops, the potential has a finished band for 8. The search dropped 1 of the 17 beforehand, for lying over about 5 eV halfway or for sliding to another resting place. With no correction for the cell's size, it has the limiting hop's top at 0.21 eV. The lowest hops that this calculation left to the potential are one from form B to form B, in which 3 atoms move together, by 1.06, 1.00 and 1.00 Å, with its top at 0.24 eV; one from form C to form B, in which 3 atoms move together, by 2.12, 1.00 and 1.00 Å, at 1.10 eV. Those with no finished band include one from form A to form B, in which the interstitial only turns in place, 2 atoms moving by 1.45 and 1.39 Å, whose roughly relaxed middle lies at 0.27 eV.", "In the supercell the potential has 0.21 eV for the saddle that limits its own easiest path, and on the same structures, with no atom moved, a second potential, MACE-MPA-0, has 0.22 eV.", "The remaining notes are on the crystal's structure and ground state.", "The crystal lies 32 meV per atom above another structure of this formula, a measured one (COD 9013941) in space group Pm-3m."]}, "run_times": {"this_property": ["The learned potential PET-OMat, relaxations and nudged elastic bands for an interstitial's hops, then single points of the smaller cell in MACE-MPA-0 (65 atoms, at least 8 paths, minima and saddles relaxed again with 257 atoms): 40 min on 16 vCPUs (AMD EPYC).", "The learned potential PET-OMat, finite-difference Hessian to precondition DFT's steps, 6 runs (65 atoms): 34 to 71 s each on 4 vCPUs (AMD EPYC), summing to 6.2 min.", "r²SCAN single point, 6 runs (65 atoms, 75 k-points, spin-polarised): 2.5 to 6.8 min each on 16 vCPUs, summing to 24 min.", "Together these used 17 vCPU-hours."]}}